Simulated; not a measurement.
{"formula": "SrGeO3", "space_group": "Pm-3m", "property": "orbital make-up of the electronic states", "method": {"name": "r²SCAN, with Löwdin's projections of the states", "program": "our DFT code", "known_error": "In our tests on 61 crystals, our DFT code and VASP agreed within 0.05 eV on a centre and 1 point on a share nine times in ten, but another choice of orbitals often changes a share by 10 to 60% of itself, and typically moves a centre by 0.1 eV, or by 0.3 for an early metal's d and 0.7 for a metal's p."}, "notes": ["Our DFT code projects the states on free atoms' orbitals, made orthogonal by Löwdin's method, and our own script averages over energy, so counts and shares are approximate.", "A shell's centre is the mean energy of the middle 80% of its filled states, over all its element's atoms, and its marks are the means around their 10% and 90% points. Its count includes its share of the bonds, so a formally empty shell has one too.", "What a shell has below the lowest energy that is counted, as in the 2s bands of N, O and F, is left out, so its count can be short.", "Energies are from the valence-band top, and states are counted down to −12 eV, or −17 for Ge 4s. A shell may have gaps between its marks, so its centre is a mean and needn't be a level. Weight in a distant band can pull a mark far out, and the centre too.", "The shares of the highest filled and the lowest empty state are means over any states that are degenerate with them. Those within 0.3 eV can differ, since a flatter band nearby can outweigh that state.", "The rest of the states lies in shells that aren't named, such as most elements' outer s, or in no orbital, as between the atoms. Most metals' empty p shells aren't projected on, so their neighbours' counts and shares take in part of that weight.", "The empty d shell of Sr is projected on for the shares, and not for the counts.", "The d shell of Sr is wide enough to take in part of the neighbours' states, so its weight in the filled states can be too high.", "The remaining notes are on the crystal's structure and ground state.", "The measured crystal that matches it was made under high pressure, and may be only metastable at normal pressure.", "A real form can lie above another if it is made at high pressure or temperature. DFT can also misrank two forms, as r²SCAN puts rutile above anatase, and hcp Co above bcc."], "caution": "The crystal's structure or ground state is in some doubt; see the notes after the results.", "structure": {"cell": {"a": 3.803}, "sites": [["Sr", "1a", 0, 0, 0], ["Ge", "1b", 0.5, 0.5, 0.5], ["O", "3c", 0, 0.5, 0.5]], "relaxed_in": "r²SCAN", "starting_structure": "a measured one from the Crystallography Open Database"}, "values": {"filled_shells": {"Ge 4s": {"electrons_per_atom": 0.6, "centre_eV": -8.5, "lower_mark_eV": -10.3, "upper_mark_eV": -5.5}, "Ge 4p": {"electrons_per_atom": 1.0, "centre_eV": -5.28, "lower_mark_eV": -7.8, "upper_mark_eV": -2.7}, "O 2p": {"electrons_per_atom": 5.2, "centre_eV": -2.43, "lower_mark_eV": -6.2, "upper_mark_eV": -0.7}}, "shares_within_0.3_eV_of_the_valence_band_top_percent": {"O 2p": 98, "Sr 4d": 1, "the rest": 1}, "shares_within_0.3_eV_of_the_conduction_band_bottom_percent": {"Ge 4s": 71, "O 2p": 6, "Ge 4p": 1, "the rest": 22}, "shares_of_the_highest_filled_state_percent": {"O 2p": 99, "the rest": 1}, "shares_of_the_lowest_empty_state_percent": {"Ge 4s": 75, "the rest": 25}}, "ground_state": {"method": "r²SCAN", "program": "our DFT code", "energy_above_hull_meV_per_atom": 84, "magnetic_order": "none"}, "notes_on_the_results": {"notes": ["The remaining notes are on the crystal's structure and ground state.", "The crystal lies 84 meV per atom above another structure of this formula, a measured one (COD 1530475) in space group P-1.", "At its size, the gap in r²SCAN is typically 20 to 40% too narrow, by our tests, and can be under half the real one."]}, "run_times": {"this_property": ["Our DFT code, r²SCAN single point with density of states, 2 runs (5 atoms, 8×8×8 k-mesh, 15×15×15 k-mesh for the density of states): 4 to 5 s each on 4 vCPUs.", "Of these, the runs added for the analysis of the shells used 16 vCPU-seconds.", "Of these, the runs added for the analysis of the band edges used 20 vCPU-seconds."]}}